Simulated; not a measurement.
{"formula": "Pb5S2I6", "space_group": "C2/m", "property": "relaxed structure and ground state", "method": {"name": "PBE", "program": "VASP 6.6.1", "in_general": "The crystal is relaxed with density functional theory in VASP, a plane-wave PAW code, using PBE, a GGA functional, with spin. DFT starts from a learned potential's guess (PET-MAD or PET-OMat) where that lies near the starting structure, and from the starting structure too where the guess goes far. A few collinear magnetic orders are tried wherever a moment survives, and the relaxation keeps the starting symmetry unless such an order lowers it. All this is at 0 K, for perfectly ordered crystals, without zero-point energy, spin–orbit coupling, a Hubbard U or long-range dispersion forces. VASP gives the energies, forces and stresses, and our own optimiser moves the atoms and the cell, with the stress corrected for the finite cutoff.", "caveats": ["Spin–orbit coupling, which is left out, may narrow this gap. In our tests on 186 insulators with lead, pooled over methods from PBE and r²SCAN to hybrids and G₀W₀, it took 0.3 eV off the gap in the median, and up to 1.4."]}, "values": {"volume_Å3_per_atom": 39.07, "density_g_per_cm3": 6.09, "formation_energy_eV_per_atom": -0.606, "band_gap_eV": 1.89, "least_direct_gap_eV": 1.89, "magnetic_order": "none"}, "structure": {"cell": {"a": 15.089, "b": 4.508, "c": 15.117, "beta": 98.92}, "sites": [["Pb", "2a", 0, 0, 0], ["Pb", "4i", 0.1326, 0, 0.4653], ["Pb", "4i", 0.2128, 0, 0.7539], ["S", "4i", 0.281, 0, 0.5956], ["I", "4i", 0.1326, 0, 0.1964], ["I", "4i", 0.3765, 0, 0.0746], ["I", "4i", 0.4248, 0, 0.3639]], "relaxed_in": "PBE", "starting_structure": "a measured one from the Crystallography Open Database", "before_relaxation": {"space_group": "C2/m", "cell": {"a": 14.338, "b": 4.437, "c": 14.552, "beta": 98.04}, "sites": [["Pb", "2a", 0, 0, 0], ["Pb", "4i", 0.1266, 0, 0.4633], ["Pb", "4i", 0.2164, 0, 0.7606], ["S", "4i", 0.2803, 0, 0.5943], ["I", "4i", 0.1185, 0, 0.2043], ["I", "4i", 0.3637, 0, 0.064], ["I", "4i", 0.4266, 0, 0.3565]]}}, "measured": ["Measured at an unlisted temperature: a = 14.338 Å, b = 4.437 Å, c = 14.552 Å and β = 98.04° (Zeitschrift für Naturforschung B 25, 223, 1970; COD 7222854). The relaxed volume is 10.8% larger. In the measured cell, the relaxed fractional coordinates put every atom within 0.25 Å of its measured place."], "notes_on_the_results": {"notes": ["Relaxed Pb₅S₂I₆: space group C2/m, 13 atoms in the primitive cell, 39.07 Å³ per atom, 6.09 g/cm³", "Neighbours: Pb1 has 6 I (4 at 3.24 and 2 at 3.31 Å) [PbI₆ octahedron]. Pb2 has 3 S (1 at 2.74 and 2 at 2.83 Å) and 5 I (2 at 3.63, 2 at 3.97 and 1 at 4.07 Å). Pb3 has 1 S at 2.75 Å and 6 I (2 at 3.25, 2 at 3.38 and 2 at 3.83 Å). S has 4 Pb (1 at 2.74, 1 at 2.75 and 2 at 2.83 Å). I1 has 3 Pb (2 at 3.25 and 1 at 3.31 Å). I2 has 4 Pb (2 at 3.24 and 2 at 3.83 Å, the nearest two 88° apart). I3 has 6 Pb (2 at 3.38, 2 at 3.63 and 2 at 3.97 Å).", "The strongest bonds, judged by their lengths, form layers, and the shortest contact between those is Pb–I at 3.83 Å.", "Formation energy: −0.606 eV per atom, from fcc Pb (space group Fm-3m), orthorhombic S₈ (space group Fddd) and solid I₂ (space group Cmce).", "Magnetism: no moments survive from a start with parallel spins.", "Band gap (PBE): 1.89 eV, direct, at the zone-boundary point k = (1, 0, 0). Spin–orbit coupling, which is left out, may narrow this gap. In our tests on 186 insulators with lead, pooled over methods from PBE and r²SCAN to hybrids and G₀W₀, it took 0.3 eV off the gap in the median, and up to 1.4. Here k is in the reciprocal axes of the conventional cell."]}, "run_times": {"this_calculation": ["VASP, PBE single point (13 atoms, 15 k-points, spin-polarised, light settings): 71 s on 16 vCPUs (AMD EPYC).", "The learned potential PET-OMat, finite-difference Hessian to precondition DFT's relaxation, 2 runs (13 atoms): 9 to 10 s each on 4 vCPUs (AMD EPYC).", "VASP, PBE relaxation, 2 runs (13 atoms): 3.5 min (15 k-points, 5 steps) and 8.8 min (48 k-points, 3 steps) on 16 vCPUs (AMD EPYC).", "VASP, PBE single point with band energies (13 atoms, 25 k-points, bands at 70 k-points): 3.4 min on 16 vCPUs (AMD EPYC).", "Together these used 4.5 vCPU-hours."]}}